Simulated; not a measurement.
{"formula": "BaAg2AlS4", "space_group": "I222", "property": "electric field gradients and quadrupole couplings", "method": {"name": "r²SCAN", "program": "dft", "known_error": "In our tests on 74 crystals, 83 quadrupole couplings of various elements lay typically 10% from the measured ones, and within 25% four times in five, though small ones can be far off."}, "notes": ["The gradients are for atoms at rest. Vzz is the tensor's principal value of largest size. A coupling is the size of eQVzz/h, for the isotope's tabulated quadrupole moment Q (Stone, IAEA, INDC(NDS)-0833, 2021)."], "caution": "Some of these results are doubtful; see the notes after them.", "structure": {"cell": {"a": 6.718, "b": 6.906, "c": 7.905}, "sites": [["Ag", "4i", 0, 0, 0.298], ["Ba", "2b", 0.5, 0, 0], ["Al", "2d", 0, 0.5, 0], ["S", "8k", 0.1939, 0.3073, 0.1611]], "relaxed_in": "r²SCAN", "starting_structure": "a calculated one from the Alexandria database"}, "values": {"sites": {"Ag": {"Vzz_1e21_V_per_m2": -8.56, "asymmetry": 0.98}, "Ba": {"Vzz_1e21_V_per_m2": -3.2, "asymmetry": 0.2, "isotope": "137Ba", "quadrupole_coupling_size_MHz": 18.3, "highest_NQR_line_MHz": 9.19}, "Al": {"Vzz_1e21_V_per_m2": -0.24, "asymmetry": 0.87, "Vzz_axis": "along b", "isotope": "27Al", "quadrupole_coupling_size_MHz": 0.866, "highest_NQR_line_MHz": 0.234}, "S": {"Vzz_1e21_V_per_m2": -9.01, "asymmetry": 0.92, "isotope": "33S", "quadrupole_coupling_size_MHz": 15.1, "highest_NQR_line_MHz": 8.55}}}, "ground_state": {"method": "r²SCAN", "program": "dft", "energy_above_hull_meV_per_atom": 15, "magnetic_order": "none"}, "notes_on_the_results": {"notes": ["By Löwdin's projections, Al's p orbital along the axis of Vzz holds 0.55 electrons, and the two across it 0.55 each on average. These counts move charge from anions to cations, so they compare only between sites with like neighbours, and to about 0.03 electron. In our tests an imbalance of under 0.2 electron followed the gradient poorly.", "At Ag, Ba and S, a coarser mesh of k-points may change the gradient by up to a quarter, or by 0.04 × 10²¹ V/m² where it is small.", "Where the asymmetry is near 1, Vzz's sign and axis say little."]}, "run_times": {"this_property": ["r²SCAN single point with electric field gradients, 2 runs (8 atoms): 11 s (10×10×10 k-mesh) and 21 s (13×13×13 k-mesh) on 16 vCPUs (AMD EPYC).", "r²SCAN single point (8 atoms, 500 k-points): 27 s on 4 vCPUs (AMD EPYC).", "Together these used 10 vCPU-minutes."]}}